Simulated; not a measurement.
{"formula": "Na4FeI6F", "space_group": "F-43m", "property": "effective masses", "method": {"name": "r²SCAN+U+rVV10 without spin–orbit coupling or phonons, as the bare bands' conductivity masses, averaged over each edge's carriers at 300 K", "program": "The DFT code and BoltzTraP2 26.3.1", "known_error": "We have no test on magnets, whose masses depend strongly on the functional and the U."}, "notes": ["The distance to the next band is the least at one k-point, among the states within 0.1 eV of the edge.", "The masses are averaged over magnetic domains.", "Spin–orbit coupling on its heavy atoms can change the masses markedly.", "The moments are held in their order, which a real crystal may have lost at 300 K. Another order, even of nearly the same energy, can halve or double a heavy mass.", "These masses can depend strongly on the U, and with the same U two codes differed by a quarter in one of our tests. Real carriers in such a crystal may hop as small polarons, which are left out.", "The remaining notes are on the crystal's structure and ground state.", "In our tests on five chlorides and bromides, the gap in r²SCAN with a U was up to 1.5 eV too narrow. We have tested no fluoride, whose gap may be several eV too narrow.", "With spin–orbit coupling a gap in r²SCAN+U+rVV10 is usually too narrow, so it needn't be nearer the real one than the gap without.", "r²SCAN+U+rVV10 can choose the wrong magnetic order, or give one to a crystal that really has none."], "caution": "Some of these results are doubtful; see the notes after them.", "values": {"electron_mass_mₑ": 1.8, "electron_density_of_states_mass_mₑ": 2.0, "effective_density_of_conduction_states_at_300_K_per_cm3": 7e+19, "distance_to_the_next_conduction_band_of_its_spin_eV": 0.13, "hole_mass_mₑ": 2.7, "hole_density_of_states_mass_mₑ": 4.2, "effective_density_of_valence_states_at_300_K_per_cm3": 2.1e+20, "distance_to_the_next_valence_band_of_its_spin_eV": 0.0}, "structure": {"cell": {"a": 12.411}, "sites": [["Na", "16e", 0.3512, 0.3512, 0.3512], ["Fe", "4a", 0, 0, 0], ["I", "24f", 0.2259, 0, 0], ["F", "4c", 0.25, 0.25, 0.25]], "relaxed_in": "r²SCAN+U+rVV10 (U = 2.5 eV on Fe)", "starting_structure": "a calculated one, made by putting other elements into a structure from the Materials Project or the Crystallography Open Database and relaxing it with the learned potential PET-OMat"}, "ground_state": {"method": "r²SCAN+U+rVV10", "program": "dft", "energy_above_hull_meV_per_atom": 186, "magnetic_order": "antiferromagnetic"}, "notes_on_the_results": {"notes": ["The gap of these bands, 1.00 eV, is well under HSE06's, 1.79, but HSE06 can overstate the gaps of such compounds, so either may be the nearer.", "The magnetic cell is twice as large as the crystal's primitive cell. That folds the bands, so the next band can be the same one, brought from another wavevector.", "The remaining notes are on the crystal's structure and ground state.", "The ground state's band edges weren't searched for again with spin–orbit coupling, so its gap with that may be too wide."]}, "run_times": {"this_property": ["r²SCAN+U+rVV10 single point with band energies, 5 runs (24 atoms, 54 k-points, spin-polarised): from 37 s (bands at 15 k-points) to 6.4 min (bands at 82 k-points) on 16 vCPUs, summing to 23 min.", "BoltzTraP2, band interpolation and Boltzmann transport (24 atoms, 24 bands, 303 irreducible k-points): 10 s on 4 vCPUs (AMD EPYC).", "Together these used 6.2 vCPU-hours."]}}